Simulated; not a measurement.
{"series": "Cr in conducting borides, oxides and phosphides, on a metal's site", "what_changes": "the host", "about": "These values are gathered from the members' own records, and the series may have further members that aren't given here. A pair of members is compared in the methods that have both. The methods disagree on it if two put it in opposite orders, each by more than any stated margin, and it's otherwise too close to tell if one is within that margin. Signs are counted likewise. A percentage is null where the mean size is within the margin. Agreement between methods doesn't show that they're right.", "quantities": [{"quantity": "the solution energy from the guest's element, with the replaced atom going to its own pure element, in eV", "methods_and_checks": [{"for": ["TiB₂ (Ti site)", "ZrB₂ (Zr site)", "NbB₂ (Nb site)", "MoP (Mo site)", "HfB₂ (Hf site)", "TaB₂ (Ta site)", "IrO₂ (Ir site)"], "about": "Calculated in the DFT code at 0 K, at r²SCAN's structures, which began from a learned potential's search. The other methods are single points. These solution energies haven't been checked against measurements."}, {"for": ["RuO₂ (Ru site)"], "about": "The other methods are single points. These solution energies haven't been checked against measurements."}], "members": [{"member": "TiB₂ (Ti site)", "note": "Its own record lists a doubt.", "r²SCAN": 2.81, "PBEsol": 2.58, "RPBE": 2.48, "optB86b-vdW": 2.59}, {"member": "ZrB₂ (Zr site)", "note": "Its own record lists a doubt.", "r²SCAN": 3.39, "PBEsol": 3.58, "RPBE": 3.23, "optB86b-vdW": 3.48}, {"member": "NbB₂ (Nb site)", "note": "Its own record lists a doubt.", "r²SCAN": 1.25, "PBEsol": 1.54, "RPBE": 1.28, "optB86b-vdW": 1.41}, {"member": "MoP (Mo site)", "r²SCAN": 0.88, "PBEsol": 0.55, "RPBE": 0.56, "optB86b-vdW": 0.54}, {"member": "RuO₂ (Ru site)"}, {"member": "HfB₂ (Hf site)", "note": "Its own record lists a doubt.", "r²SCAN": 3.23, "PBEsol": 3.42, "RPBE": 3.04, "optB86b-vdW": 3.3}, {"member": "TaB₂ (Ta site)", "note": "Its own record lists a doubt.", "r²SCAN": 0.77, "PBEsol": 1.1, "RPBE": 0.8, "optB86b-vdW": 0.94}, {"member": "IrO₂ (Ir site)", "r²SCAN": -3.84, "PBEsol": -3.22, "RPBE": -3.44, "optB86b-vdW": -3.36}]}, {"quantity": "the migration barrier of the guest and a vacancy as a pair, along the easiest direction, in eV", "methods_and_checks": [{"for": ["TiB₂ (Ti site)", "ZrB₂ (Zr site)", "NbB₂ (Nb site)", "MoP (Mo site)", "HfB₂ (Hf site)", "TaB₂ (Ta site)", "IrO₂ (Ir site)"], "about": "Calculated in the DFT code at 0 K, at r²SCAN's structures, which began from a learned potential's search. The other methods are single points. In compounds, activation energies were on average 51% off the measured ones, and 9 of 10 were too high. That misses our mark for the values."}, {"for": ["RuO₂ (Ru site)"], "about": "The other methods are single points. In compounds, activation energies were on average 51% off the measured ones, and 9 of 10 were too high. That misses our mark for the values."}], "members": [{"member": "TiB₂ (Ti site)", "note": "Its own record lists a doubt.", "r²SCAN": 5.8, "PBEsol": 5.95, "RPBE": 5.51, "optB86b-vdW": 5.7}, {"member": "ZrB₂ (Zr site)", "note": "Its own record lists a doubt.", "r²SCAN": 5.17, "PBEsol": 5.43, "RPBE": 5.1, "optB86b-vdW": 5.23}, {"member": "NbB₂ (Nb site)", "note": "Its own record lists a doubt.", "r²SCAN": 5.43, "PBEsol": 5.45, "RPBE": 5.12, "optB86b-vdW": 5.16}, {"member": "MoP (Mo site)", "r²SCAN": 3.89, "PBEsol": 4.1, "RPBE": 3.78, "optB86b-vdW": 3.93}, {"member": "RuO₂ (Ru site)"}, {"member": "HfB₂ (Hf site)", "note": "Its own record lists a doubt.", "r²SCAN": 5.61, "PBEsol": 5.76, "RPBE": 5.38, "optB86b-vdW": 5.53}, {"member": "TaB₂ (Ta site)", "note": "Its own record lists a doubt.", "r²SCAN": 5.49, "PBEsol": 5.41, "RPBE": 5.04, "optB86b-vdW": 5.09}, {"member": "IrO₂ (Ir site)", "note": "Its own record lists a doubt.", "r²SCAN": 4.49, "PBEsol": 4.46, "RPBE": 3.87, "optB86b-vdW": 4.33}]}, {"quantity": "the activation energy at a fixed concentration of vacancies, in eV", "methods_and_checks": [{"for": ["TiB₂ (Ti site)", "ZrB₂ (Zr site)", "NbB₂ (Nb site)", "MoP (Mo site)", "HfB₂ (Hf site)", "TaB₂ (Ta site)", "IrO₂ (Ir site)"], "about": "Calculated in the DFT code at 0 K, at r²SCAN's structures, which began from a learned potential's search. The other methods are single points. In compounds, activation energies were on average 51% off the measured ones, and 9 of 10 were too high. That misses our mark for the values."}, {"for": ["RuO₂ (Ru site)"], "about": "The other methods are single points. In compounds, activation energies were on average 51% off the measured ones, and 9 of 10 were too high. That misses our mark for the values."}], "members": [{"member": "TiB₂ (Ti site)", "note": "Its own record lists a doubt.", "r²SCAN": 5.43, "PBEsol": 5.45, "RPBE": 5.07, "optB86b-vdW": 5.22}, {"member": "ZrB₂ (Zr site)", "note": "Its own record lists a doubt.", "r²SCAN": 5.0, "PBEsol": 5.02, "RPBE": 4.81, "optB86b-vdW": 4.86}, {"member": "NbB₂ (Nb site)", "note": "Its own record lists a doubt.", "r²SCAN": 5.42, "PBEsol": 5.46, "RPBE": 5.13, "optB86b-vdW": 5.17}, {"member": "MoP (Mo site)", "r²SCAN": 3.87, "PBEsol": 4.08, "RPBE": 3.76, "optB86b-vdW": 3.91}, {"member": "RuO₂ (Ru site)"}, {"member": "HfB₂ (Hf site)", "note": "Its own record lists a doubt.", "r²SCAN": 5.49, "PBEsol": 5.43, "RPBE": 5.15, "optB86b-vdW": 5.24}, {"member": "TaB₂ (Ta site)", "note": "Its own record lists a doubt.", "r²SCAN": 5.5, "PBEsol": 5.43, "RPBE": 5.06, "optB86b-vdW": 5.11}, {"member": "IrO₂ (Ir site)", "note": "Its own record lists a doubt.", "r²SCAN": 4.48, "PBEsol": 4.47, "RPBE": 3.86, "optB86b-vdW": 4.33}]}, {"quantity": "the binding energy of the lowest pair of the guest and a vacancy, positive where they attract, in eV", "methods_and_checks": [{"for": ["TiB₂ (Ti site)", "ZrB₂ (Zr site)", "NbB₂ (Nb site)", "MoP (Mo site)", "HfB₂ (Hf site)", "TaB₂ (Ta site)", "IrO₂ (Ir site)"], "about": "Calculated in the DFT code at 0 K, at r²SCAN's structures, which began from a learned potential's search. The other methods are single points. In compounds, activation energies were on average 51% off the measured ones, and 9 of 10 were too high. That misses our mark for the values."}, {"for": ["RuO₂ (Ru site)"], "about": "The other methods are single points. In compounds, activation energies were on average 51% off the measured ones, and 9 of 10 were too high. That misses our mark for the values."}], "members": [{"member": "TiB₂ (Ti site)", "note": "Its own record lists a doubt.", "r²SCAN": 0.36, "PBEsol": 0.5, "RPBE": 0.43, "optB86b-vdW": 0.48}, {"member": "ZrB₂ (Zr site)", "note": "Its own record lists a doubt.", "r²SCAN": 0.16, "PBEsol": 0.41, "RPBE": 0.29, "optB86b-vdW": 0.36}, {"member": "NbB₂ (Nb site)", "note": "Its own record lists a doubt.", "r²SCAN": 0.0, "PBEsol": -0.01, "RPBE": -0.01, "optB86b-vdW": -0.01}, {"member": "MoP (Mo site)", "r²SCAN": 0.02, "PBEsol": 0.02, "RPBE": 0.02, "optB86b-vdW": 0.02}, {"member": "RuO₂ (Ru site)"}, {"member": "HfB₂ (Hf site)", "note": "Its own record lists a doubt.", "r²SCAN": 0.12, "PBEsol": 0.33, "RPBE": 0.23, "optB86b-vdW": 0.3}, {"member": "TaB₂ (Ta site)", "note": "Its own record lists a doubt.", "r²SCAN": -0.01, "PBEsol": -0.02, "RPBE": -0.02, "optB86b-vdW": -0.02}, {"member": "IrO₂ (Ir site)", "note": "Its own record lists a doubt.", "r²SCAN": 0.01, "PBEsol": 0.0, "RPBE": 0.01, "optB86b-vdW": 0.0}]}]}